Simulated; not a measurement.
{"formula": "Ti4TaN4", "space_group": "I4/m", "property": "orbital make-up of the electronic states", "method": {"name": "r²SCAN, with Löwdin's projections of the states", "program": "our DFT code", "known_error": "In our tests on 61 crystals, our DFT code and VASP agreed within 0.05 eV on a centre and 1 point on a share nine times in ten, but another choice of orbitals often changes a share by 10 to 60% of itself, and typically moves a centre by 0.1 eV, or by 0.3 for an early metal's d and 0.7 for a metal's p."}, "notes": ["Our DFT code projects the states on free atoms' orbitals, made orthogonal by Löwdin's method, and our own script averages over energy, so counts and shares are approximate.", "A shell's centre is the mean energy of the middle 80% of its filled states, over all its element's atoms, and its marks are the means around their 10% and 90% points. Its count includes its share of the bonds, so a formally empty shell has one too.", "What a shell has below the lowest energy that is counted, as in the 2s bands of N, O and F, is left out, so its count can be short.", "Energies are from the Fermi level, and states are counted down to −12 eV. A shell may have gaps between its marks, so its centre is a mean and needn't be a level. Weight in a distant band can pull a mark far out, and the centre too.", "Densities of states are of both spins, and are converged to about 5%, except beside narrow peaks and in dips. Those at the Fermi level are averaged over about 0.1 eV, so beside a steep edge they take in its tail.", "The rest of the states lies in shells that aren't named, such as most elements' outer s, or in no orbital, as between the atoms. Most metals' empty p shells aren't projected on, so their neighbours' counts and shares take in part of that weight.", "These states are calculated without spin–orbit coupling, which would split Ta 5d."], "values": {"filled_shells": {"Ti 3d": {"electrons_per_atom": 2.6, "centre_eV": -3.31, "lower_mark_eV": -6.6, "upper_mark_eV": -0.4}, "Ta 5d": {"electrons_per_atom": 3.6, "centre_eV": -3.1, "lower_mark_eV": -6.8, "upper_mark_eV": -0.4}, "N 2p": {"electrons_per_atom": 4.2, "centre_eV": -5.62, "lower_mark_eV": -7.2, "upper_mark_eV": -3.9}}, "states_at_the_fermi_level_per_eV_per_atom": 0.4, "mean_states_per_eV_per_atom_in_ranges_from_the_fermi_level": {"−1.5 to 0 eV": 0.4, "−0.3 to 0 eV": 0.43, "0 to 0.3 eV": 0.34, "0 to 1.5 eV": 0.53}, "shares_at_the_fermi_level_percent": {"Ti 3d": 68, "Ta 5d": 19, "N 2p": 10, "the rest": 3}, "states_at_the_fermi_level_per_eV_per_atom_of_its_element": {"Ti 3d": 0.6, "Ta 5d": 0.68, "N 2p": 0.086}}, "structure": {"cell": {"a": 6.682, "c": 4.283}, "sites": [["Ti", "8h", 0.194, 0.3994, 0], ["Ta", "2a", 0, 0, 0], ["N", "8h", 0.1011, 0.6972, 0]], "relaxed_in": "r²SCAN", "starting_structure": "a calculated one from the Alexandria database"}, "ground_state": {"method": "r²SCAN", "program": "our DFT code", "energy_above_hull_meV_per_atom": 40, "magnetic_order": "none"}, "notes_on_the_results": {"notes": ["Within 1.5 eV of the Fermi level the density of states, per eV and atom and averaged over about 0.1 eV, is highest (0.96) at the upper end of that range. Within 1.5 eV of the Fermi level it is lowest (0.27) at −1.20 eV."]}, "run_times": {"this_property": ["Our DFT code, r²SCAN single point with density of states (9 atoms, 10×10×10 k-mesh, 18×18×18 k-mesh for the density of states): 24 s on 16 vCPUs (AMD EPYC)."]}}